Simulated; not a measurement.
{"formula": "GaAlSb2", "space_group": "P-4m2", "property": "a dopant's or impurity's charge states, levels and formation energy", "of": {"defect": "C on Ga's site"}, "series": ["Guests on Ga's site in GaAlSb2 (P-4m2)", "C on Ga's site in different crystals"], "results": {"r²SCAN+rVV10": {"method": {"name": "r²SCAN+rVV10 supercell at one k-point, searched from several starting structures in PBEsol, corrected for its size, and set against HSE06's band edges, with the energies of the states that are stable or nearly so from a larger supercell of 96 atoms at four k-points", "program": "VASP 6.6.1 for the supercells and the alignment of the band edges, and our DFT code for the host's permittivities, gap in HSE06 and competing phases, with our own scripts for the search, the relaxations and the size correction", "known_error": "As it's run here, 16 levels of single donors were 0.12 eV from measured ones on average, or 39% of their mean depth. It gave no value for 4 more, which may be the harder ones. The tests of the method as it's run here weren't blind: the calculation, and our rules for which values count, were refined after results on those cases had been seen, though nothing was fitted to them. With earlier builds and no larger supercell, a blind test missed our pass mark on 20 donors, whose depths were 0.15 eV from measured ones on average (75% of the mean depth). Formation energies were checked only for 8 interstitial 3d metals in Si, and were 0.43 eV (16%) from measured ones on average, and mostly too low.", "formation_energies": "They are VASP's, all raised by 0.06 eV, which is our DFT code's difference from it on single points at a charge of +1, each with its own elements. That is because VASP's PAW files here are lighter."}, "values": {"host_band_gap_in_HSE06_eV": 1.09, "stable_charges": [1, 0, -1], "further_charges_may_be_stable": true, "transition_levels": [{"charges": "+1/0", "above_valence_band_eV": null, "below_conduction_band_eV": null}, {"charges": "0/-1", "above_valence_band_eV": 0.89, "below_conduction_band_eV": 0.2}], "formation_energy_with_fermi_level_at_valence_band_top_eV": {"+1": null, "0": 4.16, "-1": 5.05, "-2": 6.99}, "formation_energy_with_fermi_level_in_mid_gap_eV": null, "growth_for_these_energies": {"favours_the_defect": "most", "chemical_potentials_from_elements_at_0_K_eV": {"C": 0.0, "Ga": -0.41}, "in_equilibrium_with": ["elemental C", "elemental Sb", "solid GaSb from the Materials Project"]}, "unpaired_electrons": {"+1": 0, "0": 1, "-1": 0}}, "bader_charges": {"method": "Bader's partition of r²SCAN+rVV10's density in our DFT code, on VASP's structures and spins, in units of e. They are usually much smaller than formal charges.", "by_the_cell's_charge": {"+1": {"guest": -1.11, "atom_that_it_replaces": 0.4, "nearest_neighbours": [{"element": "Sb", "count": 4, "mean_charge": -0.59, "in_the_perfect_crystal": -1.12}]}, "0": {"guest": -1.01, "atom_that_it_replaces": 0.4, "nearest_neighbours": [{"element": "Sb", "count": 4, "mean_charge": -0.7, "in_the_perfect_crystal": -1.12}]}, "−1": {"guest": -0.91, "atom_that_it_replaces": 0.4, "nearest_neighbours": [{"element": "Sb", "count": 4, "mean_charge": -0.81, "in_the_perfect_crystal": -1.12}]}}}, "second_code": {"method": "Our DFT code repeated the stable states in r²SCAN+rVV10 as single points on VASP's structures and spins, with its own PAW files and its own energies of the elements. It then searched each for a lower electronic state, with the spin free and the atoms held. The structures, the band edges, any change in a larger supercell and any hydrogen-like estimate are taken from the first calculation, so those aren't checked.", "levels_above_valence_band": {"(0/−1)": {"VASP_eV": 0.89, "dft_eV": 0.9, "difference_as_percent_of_the_gap": 1.0}}, "search_by_charge": {"+1": "It found no state more than 0.05 eV lower.", "0": "It found no state more than 0.05 eV lower.", "−1": "It found no state more than 0.05 eV lower."}}, "g0w0": {"method": "Our DFT code ran G₀W₀ from r²SCAN, without spin–orbit coupling, on the host's own cell, with a k-mesh of 5×5×3, and on the defect's closed shells, with the supercell's 48 sites and one k-point. A closed shell's quasiparticle gives the level with the atoms held, and our own code corrects that for the cell's size, taking its charge as a point. VASP's energy of the relaxation that follows is added where an electron leaves, and subtracted where one arrives. A level that takes several electrons at once is the mean of its steps. These levels weren't converged in the cell's size or checked against measurements, and a d or f level can depend strongly on the functional from which G₀W₀ starts.", "host's_gap_eV": 1.2, "levels": {"(0/−1)": {"r²SCAN+rVV10's_level_as_percent_of_HSE06's_gap": 82, "G₀W₀'s_level_above_its_valence_band_eV": 0.97, "as_percent_of_its_gap": 81, "steps": [{"from_charge": -1, "to_charge": 0, "G₀W₀'s_level_with_the_atoms_held_eV": 0.94, "r²SCAN+rVV10's_relaxation_energy_eV": 0.07, "change_in_a_larger_supercell_eV": -0.03}]}}}}, "HSE06": {"method": {"name": "HSE06 supercell at one k-point, with the atoms relaxed from where r²SCAN+rVV10 left them after a search in PBEsol, and corrected for its size, with r²SCAN+rVV10's changes of energy in a larger supercell of 96 atoms at four k-points", "program": "Our DFT code, after the semilocal runs in VASP 6.6.1, with our own scripts for the search, the relaxations and the size correction", "known_error": "As it's run here, 19 levels of single donors were 0.10 eV from measured ones on average, or 32% of their mean depth. It gave no value for 1 more, which may be the harder ones. The tests of the method as it's run here weren't blind: the calculation, and our rules for which values count, were refined after results on those cases had been seen, though nothing was fitted to them. With an earlier build of VASP, no larger supercell and the atoms held, a blind test missed our pass mark on 20 donors, whose depths were 0.13 eV from measured ones on average (59% of the mean depth)."}, "values": {"host_band_gap_eV": 1.09, "stable_charges": [1, 0, -1], "transition_levels": [{"charges": "+1/0", "above_valence_band_eV": 0.64, "below_conduction_band_eV": 0.45}, {"charges": "0/-1", "above_valence_band_eV": 0.93, "below_conduction_band_eV": 0.16}], "capture_of_a_carrier": {"check_of_the_relaxation_energy": {"method": "r²SCAN+rVV10 in VASP, on its own structures, corrected for each cell's size", "in_the_first_supercell_at_one_k_point_eV": 0.08, "in_96_atoms_with_four_k_points_eV": 0.08}, "charge_before": 0, "captures": "hole", "zero_phonon_line_eV": 0.64, "relaxation_energy_eV": 0.11, "mean_phonon_energy_meV": 27, "huang_rhys_factor": 4.1, "classical_barrier_to_nonradiative_capture_eV": 0.64, "emission_peak_if_radiative_eV": 0.53, "emission_width_at_300_K_eV": 0.19}}}, "DD-RSH-CAM": {"method": {"name": "DD-RSH-CAM supercell at one k-point, with the atoms relaxed from where r²SCAN+rVV10 left them after a search in PBEsol, and corrected for its size, with r²SCAN+rVV10's changes of energy in a larger supercell of 96 atoms at four k-points", "program": "Our DFT code, after the semilocal runs in VASP 6.6.1, with our own scripts for the search, the relaxations and the size correction", "known_error": "As it's run here, 20 levels of single donors were 0.15 eV from measured ones on average, or 50% of their mean depth, and mostly too deep. The tests of the method as it's run here weren't blind: the calculation, and our rules for which values count, were refined after results on those cases had been seen, though nothing was fitted to them. With an earlier build of VASP, no larger supercell and the atoms held, a blind test missed our pass mark on 17 donors, whose depths were 0.19 eV from measured ones on average (79% of the mean depth)."}, "values": {"host_band_gap_eV": 1.16, "stable_charges": [1, 0, -1], "transition_levels": [{"charges": "+1/0", "above_valence_band_eV": 0.58, "below_conduction_band_eV": 0.58}, {"charges": "0/-1", "above_valence_band_eV": 0.88, "below_conduction_band_eV": 0.29}]}}}, "formation_energy_from_the_elements_in_mid_gap": {"about": "The guest comes from its element at 0 K, and any atom that it replaces returns to its own, so no compound limits their chemical potentials. The Fermi level is in the middle of HSE06's gap, and each method has its own lowest charge there. The elements have r²SCAN's structures and magnetic orders in each method, but for weak moments and moves worth under 0.05 eV, and any change that r²SCAN found in a larger supercell is added in each. Unless it's noted otherwise, the r²SCAN and rev-vdW-DF2 values are VASP's, shifted by our DFT code's difference from it on single points in r²SCAN. The HSE06 value comes from the same code and supercells as its levels, with no dispersion forces. The rev-vdW-DF2 value comes from single points in VASP on r²SCAN's structures and spins, at each charge within 0.5 eV of the lowest in r²SCAN. HSE06's and rev-vdW-DF2's formation energies haven't been checked against measurements.", "r²SCAN+rVV10": {"no_value": "It isn't settled in this method."}, "HSE06": {"program": "our DFT code", "charge": 1, "energy_eV": 4.73, "by_charge_with_fermi_level_at_valence_band_top_eV": {"+1": 4.19, "0": 4.83, "−1": 5.76}}, "rev-vdW-DF2": {"no_value": "It isn't settled in this method."}}, "explaining_quantities": {"about": "These are for the first supercell, and the charges that came out stable, except those whose energy is only an estimate. Each functional relaxes from the last one's structure, and stops once it's predicted to gain under 8 meV more (16 in r²SCAN, after its first step), so distances may be a few hundredths of an Å off its own minimum, or still the last one's. One k-point can split bonds that should be equal, by as much as 6% for a soft centre in a narrow gap, and so a splitting of that size doesn't show a real distortion. A guest's move off its site may be false too. Orbitals are Kohn–Sham ones at the supercell's one k-point, which misses the band edges, and count from that functional's own valence-band top with no correction for the cell's charge, so they aren't transition levels. The nearest atoms needn't all be bonded.", "host_band_edges_on_r²SCAN+rVV10's_structure_with_the_mean_potentials_aligned": {"r²SCAN+rVV10": {"valence_band_top_eV": 0.0, "conduction_band_bottom_eV": 0.73}, "HSE06": {"valence_band_top_eV": -0.23, "conduction_band_bottom_eV": 0.86}}, "host_static_permittivity_in_r²SCAN_principal_values": [13.6, 13.6, 13.6], "r²SCAN+rVV10": {"moments_and_shares": "within VASP's atomic spheres", "nearest_atoms_of_the_replaced_atom_Å": {"Sb": [2.65, 2.65, 2.65, 2.65]}, "by_charge": {"+1": {"is_settled": false, "no_atom_moved_in_this_functional": true, "nearest_atoms_Å": {"Sb": [2.28, 2.29, 2.3, 2.3]}, "guest_off_its_site_Å": 0.01, "largest_move_of_a_host_atom_Å": 0.37, "the_cell's_moment_μB": 0, "highest_filled_orbital": {"eV": -0.21, "percent_on_the_guest": 1}, "lowest_empty_orbital": {"eV": 0.52, "percent_on_the_guest": 19}}, "0": {"no_atom_moved_in_this_functional": true, "nearest_atoms_Å": {"Sb": [2.32, 2.32, 2.32, 2.32]}, "guest_off_its_site_Å": 0.02, "largest_move_of_a_host_atom_Å": 0.35, "the_cell's_moment_μB": 1, "moment_on_the_guest_μB": 0.12, "highest_filled_orbital": {"eV": 0.41, "percent_on_the_guest": 19}, "lowest_empty_orbital": {"eV": 0.67, "percent_on_the_guest": 19}}, "-1": {"nearest_atoms_Å": {"Sb": [2.34, 2.35, 2.36, 2.37]}, "guest_off_its_site_Å": 0.03, "largest_move_of_a_host_atom_Å": 0.33, "the_cell's_moment_μB": 0, "highest_filled_orbital": {"eV": 0.56, "percent_on_the_guest": 19}, "lowest_empty_orbital": {"eV": 1.37, "percent_on_the_guest": 8}}}}, "HSE06": {"moments_and_shares": "Hirshfeld's and Voronoi's, in our DFT code", "nearest_atoms_of_the_replaced_atom_Å": {"Sb": [2.65, 2.65, 2.66, 2.66]}, "by_charge": {"+1": {"nearest_atoms_Å": {"Sb": [2.29, 2.29, 2.3, 2.3]}, "guest_off_its_site_Å": 0.02, "largest_move_of_a_host_atom_Å": 0.37, "the_cell's_moment_μB": 0, "highest_filled_orbital": {"eV": -0.25, "percent_on_the_guest": 1}, "lowest_empty_orbital": {"eV": 0.95, "percent_on_the_guest": 12}}, "0": {"no_atom_moved_in_this_functional": true, "nearest_atoms_Å": {"Sb": [2.32, 2.32, 2.32, 2.32]}, "guest_off_its_site_Å": 0.02, "largest_move_of_a_host_atom_Å": 0.35, "the_cell's_moment_μB": 1, "moment_on_the_guest_μB": 0.12, "highest_filled_orbital": {"eV": 0.54, "percent_on_the_guest": 12}, "lowest_empty_orbital": {"eV": 1.05, "percent_on_the_guest": 12}}, "-1": {"no_atom_moved_in_this_functional": true, "nearest_atoms_Å": {"Sb": [2.34, 2.36, 2.36, 2.37]}, "guest_off_its_site_Å": 0.03, "largest_move_of_a_host_atom_Å": 0.33, "the_cell's_moment_μB": 0, "highest_filled_orbital": {"eV": 0.66, "percent_on_the_guest": 12}, "lowest_empty_orbital": {"eV": 1.74, "percent_on_the_guest": 6}}}}, "DD-RSH-CAM": {"moments_and_shares": "Hirshfeld's and Voronoi's, in our DFT code", "nearest_atoms_of_the_replaced_atom_Å": {"Sb": [2.66, 2.66, 2.66, 2.66]}, "by_charge": {"+1": {"nearest_atoms_Å": {"Sb": [2.28, 2.29, 2.3, 2.3]}, "guest_off_its_site_Å": 0.02, "largest_move_of_a_host_atom_Å": 0.38, "the_cell's_moment_μB": 0, "highest_filled_orbital": {"eV": -0.23, "percent_on_the_guest": 1}, "lowest_empty_orbital": {"eV": 0.89, "percent_on_the_guest": 12}}, "0": {"no_atom_moved_in_this_functional": true, "nearest_atoms_Å": {"Sb": [2.33, 2.33, 2.33, 2.33]}, "guest_off_its_site_Å": 0.02, "largest_move_of_a_host_atom_Å": 0.35, "the_cell's_moment_μB": 1, "moment_on_the_guest_μB": 0.13, "highest_filled_orbital": {"eV": 0.45, "percent_on_the_guest": 12}, "lowest_empty_orbital": {"eV": 1.01, "percent_on_the_guest": 12}}, "-1": {"nearest_atoms_Å": {"Sb": [2.34, 2.35, 2.36, 2.37]}, "guest_off_its_site_Å": 0.02, "largest_move_of_a_host_atom_Å": 0.34, "the_cell's_moment_μB": 0, "highest_filled_orbital": {"eV": 0.58, "percent_on_the_guest": 12}, "lowest_empty_orbital": {"eV": 1.75, "percent_on_the_guest": 4}}}}}, "structure": {"host": {"relaxed_in": "r²SCAN+rVV10", "relaxed_by": "our DFT code", "cell": {"a": 4.338, "c": 6.129}, "sites": [["Ga", "1a", 0, 0, 0], ["Al", "1c", 0.5, 0.5, 0.5], ["Sb", "2g", 0, 0.5, 0.2487]], "starting_structure": "an ordered model of a disordered alloy, made by putting other elements into a structure from the Materials Project or the Crystallography Open Database and relaxing it with the learned potential PET-OMat"}, "defect_in_r²SCAN+rVV10": {"supercell_vectors_Å": [[-4.338, -8.677, -6.129], [4.338, -8.677, 6.129], [-8.677, 4.338, 6.129]], "the_16_nearest_atoms_from_the_guest_by_charge_Å": {"+1, not settled": [["Sb", -0.01, 1.88, 1.29], ["Sb", -0.01, -1.89, 1.29], ["Sb", 1.87, 0.0, -1.33], ["Sb", -1.89, 0.01, -1.3], ["Al", 2.16, 2.06, 2.98], ["Al", -2.08, -2.14, -3.0], ["Al", -2.14, -2.09, 2.99], ["Al", -2.08, 2.16, -2.99], ["Al", 2.09, -2.14, -3.0], ["Al", 2.15, -2.09, 2.99], ["Al", 2.1, 2.14, -2.99], ["Al", -2.15, 2.1, 3.0], ["Ga", -4.25, 0.02, 0.09], ["Ga", 4.25, -0.03, 0.0], ["Ga", 0.05, 4.28, -0.05], ["Ga", -0.02, -4.29, -0.06]], "0": [["Sb", -1.9, 0.01, -1.33], ["Sb", 0.0, 1.94, 1.28], ["Sb", 0.0, -1.94, 1.27], ["Sb", 1.89, -0.01, -1.34], ["Al", 2.12, 2.1, 2.97], ["Al", -2.11, -2.12, 2.98], ["Al", 2.12, -2.12, 2.97], ["Al", -2.11, 2.13, 2.98], ["Al", -2.09, -2.13, -3.0], ["Al", -2.09, 2.14, -2.99], ["Ga", -4.24, 0.02, 0.05], ["Al", 2.12, 2.12, -3.0], ["Al", 2.11, -2.13, -3.0], ["Ga", 4.26, -0.03, -0.03], ["Ga", 0.03, 4.3, -0.02], ["Ga", -0.01, -4.3, -0.02]], "-1": [["Sb", -1.91, 0.01, -1.35], ["Sb", 1.91, -0.01, -1.37], ["Sb", -0.02, -1.99, 1.26], ["Sb", -0.02, 2.0, 1.27], ["Al", 2.08, -2.15, 2.94], ["Al", 2.08, 2.15, 2.96], ["Al", -2.1, -2.14, 2.96], ["Al", -2.1, 2.17, 2.96], ["Al", -2.11, -2.11, -3.01], ["Al", -2.11, 2.13, -3.0], ["Ga", -4.25, 0.03, 0.01], ["Al", 2.13, 2.12, -3.01], ["Al", 2.12, -2.12, -3.01], ["Ga", 4.25, -0.01, -0.05], ["Ga", -0.01, -4.33, 0.01], ["Ga", -0.01, 4.33, 0.02]]}}}, "notes": {"on all the methods": ["Charges from +1 to −3 were calculated, in a supercell of 48 atoms whose images lie 11.5 Å apart. There, at one mean-value k-point, away from Γ, VASP relaxed 39 defect structures with PBEsol, and then, with r²SCAN+rVV10, the best at each charge that the defect held. A relaxation stops, often at its first step in the second functional, once it is predicted to gain under 4 meV more in the first or 8 meV in the second (16 after its first step), and that gain is counted. One that runs out of steps may have up to 50 meV left. The size correction (after Kumagai and Oba) uses a static permittivity of 13.6. Of the structures in PBEsol, 20 began from random distortions, at charges of +1, 0 and −1. Where PBEsol left other forms near the best there, the lowest few were relaxed in r²SCAN+rVV10 too. That stage found no clearly lower state that is counted.", "Only the nearest neighbours are listed, so longer bonds may be left out.", "Every value leaves out spin–orbit coupling, which in r²SCAN+rVV10 narrows the host's gap by 0.21 eV (28%).", "The host was relaxed with its symmetry kept. On a coarser k-mesh that both codes took, VASP's gap with the supercell's PAW files differs from our DFT code's in HSE06 by +0.032 eV (+2.9%), and in DD-RSH-CAM by +0.132 eV (+11.2%). The conduction-band bottom is set by our DFT code's gap, so depths below it from VASP's cells would change by as much against VASP's own.", "DD-RSH-CAM's share of exact exchange comes from the electronic permittivity in r²SCAN, and wasn't made self-consistent. Fitted to the screening in the random-phase approximation on r²SCAN's bands, its inverse range is 1.15 Å⁻¹.", "The search can still miss a lower structure. In 91 settled defects of a random sample, twelve further random starting structures at each charge that they held lowered the least energy at some Fermi level by over 0.1 eV in 11, in r²SCAN's first supercell. The median of those falls was 0.4 eV (17% of the gap), and the largest 1.9 eV. Counting unstable charges too, 27 of 424 states fell by over 0.1 eV. This record's values include no such further random structures.", "To scale any error here, 0.1 eV is 9.1% of this crystal's gap in HSE06. The tests and other runs of ours that the methods' notes cite mostly used earlier builds of the programs."], "on r²SCAN+rVV10": ["Aligned by the mean electrostatic potential, HSE06's valence-band top lies 0.23 eV below r²SCAN+rVV10's, and its conduction-band bottom 0.13 eV above r²SCAN+rVV10's, whose gap is 0.73 eV with the supercell's settings. Unless it is said below, a deep level stays put while those edges move, so its depth changes by that edge's shift.", "With r²SCAN+rVV10, VASP also relaxed the states that are stable or nearly so in a larger supercell, of 96 atoms whose images lie 15.0 Å apart, and corrected them likewise. That changed their energies by −0.02 eV at +1, −0.01 eV at 0 and −0.05 eV at −1. In that cell they and the perfect crystal were last relaxed with four k-points in place of one, which by itself changed their energies by up to 0.16 eV. The results include those changes, while the structures and the relaxation that follows a capture are the first cell's. Any other charge takes the change of the nearest one that was repeated. Counting from the valence-band top, the first cell alone gave (+1/0) at 0.58 eV; (0/−1) at 0.93 eV. Not all of that is settled.", "It isn't clear whether one of its orbitals shifts with a band edge from r²SCAN to HSE06, which leaves its donor level (between 0.51 and 0.98 eV below the conduction-band bottom) unsettled.", "At a charge of +1, it has 4 Sb at 2.29 Å, where Ga had 4 Sb at 2.65 Å. At a charge of 0, with one unpaired electron and 48% of the atoms' spin on one C and two Sb, it has 4 Sb at 2.32 Å, where Ga had 4 Sb at 2.65 Å. At a charge of −1, it has 4 Sb at 2.34 to 2.37 Å, where Ga had 4 Sb at 2.65 Å.", "These energies put the crystal 4 meV per atom above its competing phases of other formulas, which is within the functional's error, so it is taken as level with them, which narrows the chemical potentials' range or fixes them.", "At a charge of 0 the defect can capture a hole from the valence-band top, which frees 0.58 eV. Its luminescence isn't settled, since its level (+1/0) turns on whether one of its orbitals moves with a band edge, which is in doubt, so these numbers are only for information. The atoms then move, by 1.8 amu^½ Å in mass-weighted distance, and give 0.08 eV to phonons, so the emission peaks at 0.50 eV. They relax too little within the cell for the phonons' energy to be told from noise, but by a classical estimate the band is 0.15 eV wide at half its height at 300 K. As it came, that energy is 27 meV, for a Huang–Rhys factor of 3.1, which is only for information. The two states' parabolas cross 0.74 eV up, which is the classical barrier to capture without light. Any error in HSE06's gap passes into these energies.", "These numbers aren't settled, and are only for information. With the Fermi level at the valence-band top, the formation energy came out at 3.58 eV at a charge of +1. Counted from the valence-band top, the runs put the level (+1/0) at 0.58 eV. In mid-gap the formation energy came out at 4.12 eV.", "With the Fermi level at the valence-band top, the formation energy is 9.07 eV at a charge of −3. By these runs that charge is never stable, and in a larger cell the defect may not keep it.", "At a charge of −2, where it isn't stable, the last carriers may be the band's own, which only so small a cell holds near the defect.", "The chemical potentials rest on energies at 0 K in r²SCAN+rVV10, by our DFT code, of the elements, the host and any competing phases, each relaxed within its symmetry and searched for lower magnetic states in small cells. Those phases were picked from lists of known and predicted crystals by earlier calculations and learned potentials' estimates, so one may have been missed. Unmeasured cells that seem to be only the host with a little of the guest weren't counted."], "on HSE06": ["Our DFT code then relaxed the perfect cell and five of the defect's structures in HSE06, on the same lattice but without dispersion forces. The perfect cell's atoms moved by up to 0.01 Å, which gained 0.00 eV, and the defect's structures were given the same moves beforehand. The valence-band top and the gap of 1.09 eV are HSE06's by our DFT code for the crystal's own cell, whose atoms were relaxed likewise, but on a k-mesh and with its symmetry kept. That hardly changed the gap.", "At each structure's end our DFT code searched for a lower electronic state, with the net spin free. The atoms were held in that search, so it can miss a state that is lower only once they have moved. For the states that count it found none more than 0.03 eV lower.", "With r²SCAN+rVV10, VASP also relaxed the states that are stable or nearly so in a larger supercell, of 96 atoms whose images lie 15.0 Å apart, and corrected them likewise. That changed their energies by −0.02 eV at +1, −0.01 eV at 0 and −0.05 eV at −1. In that cell they and the perfect crystal were last relaxed with four k-points in place of one, which by itself changed their energies by up to 0.16 eV. HSE06 wasn't run in that cell, and its energies at those charges are given the same changes. Any other charge takes the change of the nearest one that was repeated.", "As the Fermi level rises through the gap, the defect's charge goes from +1 to 0, then −1. (+1/0) lies 0.64 eV above the valence-band top and 0.45 eV below the conduction-band bottom. (0/−1) lies 0.93 eV above the valence-band top and 0.16 eV below the conduction-band bottom.", "Counting from the valence-band top, the study from r²SCAN+rVV10's energies, in the same gap, has (+1/0) at 0.58 eV; (0/−1) at 0.89 eV. Not all of that study's levels are settled.", "At a charge of +1, it has 4 Sb at 2.30 Å, where Ga had 4 Sb at 2.65 Å. At a charge of 0, with one unpaired electron and 55% of the atoms' spin on four Sb and one C, it has 4 Sb at 2.32 Å, where Ga had 4 Sb at 2.65 Å. At a charge of −1, it has 4 Sb at 2.34 to 2.37 Å, where Ga had 4 Sb at 2.65 Å.", "The defect's own relaxation in HSE06 gained 0.00 eV at +1, 0.00 eV at 0, 0.00 eV at −1, 0.00 eV at −2 and 0.09 eV at −3.", "At a charge of 0 the defect can capture a hole from the valence-band top, which frees 0.64 eV. The atoms then move, by 1.7 amu^½ Å in mass-weighted distance, and give 0.11 eV to phonons, so the emission peaks at 0.53 eV. Of that relaxation, 0.02 eV is the correction for the cell's size, mostly for the ions' polarisation beyond it. The motion and its forces are only those within the cell. By the forces that set off that motion, the phonons' mean energy is 27 meV, and so the Huang–Rhys factor is 4.1. That makes the band 0.13 eV wide at half its height in the cold, and 0.19 eV at 300 K. The two states' parabolas cross 0.64 eV up, which is the classical barrier to capture without light. Any error in HSE06's gap passes into these energies. Stiff modes rule the phonons' mean energy, so the Huang–Rhys factor is a lower bound. This hybrid's light, as it's calculated here, wasn't checked against measurement."], "on DD-RSH-CAM": ["Our DFT code then relaxed the perfect cell and five of the defect's structures in DD-RSH-CAM, on the same lattice but without dispersion forces. The perfect cell's atoms moved by up to 0.02 Å, which gained 0.02 eV, and the defect's structures were given the same moves beforehand. The valence-band top and the gap of 1.16 eV are DD-RSH-CAM's by our DFT code for the crystal's own cell, whose atoms were relaxed likewise, but on a k-mesh and with its symmetry kept. That narrowed the gap by 0.01 eV. DD-RSH-CAM's share of exact exchange falls from 100% at short range to 8% at long range, which is the inverse of the crystal's electronic permittivity, and is half way between at 0.4 Å.", "At each structure's end our DFT code searched for a lower electronic state, with the net spin free. The atoms were held in that search, so it can miss a state that is lower only once they have moved. For the states that count it found none more than 0.03 eV lower.", "With r²SCAN+rVV10, VASP also relaxed the states that are stable or nearly so in a larger supercell, of 96 atoms whose images lie 15.0 Å apart, and corrected them likewise. That changed their energies by −0.02 eV at +1, −0.01 eV at 0 and −0.05 eV at −1. In that cell they and the perfect crystal were last relaxed with four k-points in place of one, which by itself changed their energies by up to 0.16 eV. DD-RSH-CAM wasn't run in that cell, and its energies at those charges are given the same changes. Any other charge takes the change of the nearest one that was repeated.", "As the Fermi level rises through the gap, the defect's charge goes from +1 to 0, then −1. (+1/0) lies 0.58 eV above the valence-band top and 0.58 eV below the conduction-band bottom. (0/−1) lies 0.88 eV above the valence-band top and 0.29 eV below the conduction-band bottom.", "Counting from the valence-band top, the study from r²SCAN+rVV10's energies, in HSE06's gap of 1.1 eV, has (+1/0) at 0.58 eV; (0/−1) at 0.89 eV. That puts (+1/0) 0.51 eV and (0/−1) 0.20 eV below HSE06's conduction-band bottom. Not all of that study's levels are settled.", "At a charge of +1, it has 4 Sb at 2.29 Å, where Ga had 4 Sb at 2.66 Å. At a charge of 0, with one unpaired electron and 56% of the atoms' spin on four Sb and one C, it has 4 Sb at 2.33 Å, where Ga had 4 Sb at 2.66 Å. At a charge of −1, it has 4 Sb at 2.34 to 2.37 Å, where Ga had 4 Sb at 2.66 Å.", "The defect's own relaxation in DD-RSH-CAM gained 0.01 eV at +1, 0.00 eV at 0, 0.01 eV at −1, 0.01 eV at −2 and 0.01 eV at −3.", "At a charge of 0 the defect can capture a hole from the valence-band top, which frees 0.58 eV. The atoms then move, by 1.7 amu^½ Å in mass-weighted distance, and give 0.11 eV to phonons, so the emission peaks at 0.47 eV. By the forces that set off that motion, the phonons' mean energy is 25 meV, and so the Huang–Rhys factor is 4.4. That makes the band 0.13 eV wide at half its height in the cold, and 0.19 eV at 300 K. The two states' parabolas cross 0.48 eV up, which is the classical barrier to capture without light. Any error in DD-RSH-CAM's gap passes into these energies. Stiff modes rule the phonons' mean energy, so the Huang–Rhys factor is a lower bound. This hybrid's light, as it's calculated here, wasn't checked against measurement."]}, "run_times": ["HSE06 single point, with a search for lower states, in our DFT code, 2 runs (48 atoms): 129 to 397 s each on 8 vCPUs (Intel Xeon).", "HSE06 relaxation, with a search for lower states, in our DFT code, 6 runs (48 atoms): 200 to 885 s each on 8 vCPUs (AMD EPYC, Intel Xeon).", "HSE06 band edges of the host in our DFT code, 2 runs (4 atoms): 9 to 11 s each on 16 vCPUs (AMD EPYC).", "HSE06 relaxation of the host's own cell in our DFT code (4 atoms): 20 s on 8 vCPUs (Intel Xeon).", "DD-RSH-CAM single point, with a search for lower states, in our DFT code, 2 runs (48 atoms): 270 to 626 s each on 8 vCPUs (Intel Xeon).", "DD-RSH-CAM relaxation, with a search for lower states, in our DFT code, 6 runs (48 atoms): 193 to 1,464 s each on 8 vCPUs (AMD EPYC, Intel Xeon).", "DD-RSH-CAM band edges of the host in our DFT code, 2 runs (4 atoms): 13 to 17 s each on 16 vCPUs (AMD EPYC).", "DD-RSH-CAM relaxation of the host's own cell in our DFT code (4 atoms): 11 s on 8 vCPUs (AMD EPYC).", "HSE06 single point of a reference in our DFT code, 2 runs (4 atoms): 16 to 28 s each on 8 vCPUs (AMD EPYC).", "r²SCAN+rVV10 single point, with a search for lower states, in our DFT code, 4 runs (48 atoms): 35 to 105 s each on 8 vCPUs (AMD EPYC).", "r²SCAN+rVV10 single point of a reference in our DFT code, 2 runs (4 atoms): 3 to 4 s each on 8 vCPUs (AMD EPYC).", "G₀W₀ of the host in our DFT code (4 atoms): 17 s on 16 vCPUs (AMD EPYC).", "G₀W₀ of a doped supercell in our DFT code (48 atoms): 127 s on 16 vCPUs (Intel Xeon)."]}